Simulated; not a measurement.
{"formula": "Ti2MnCo", "space_group": "Fm-3m", "property": "magnetic moments under pressure", "method": {"name": "r²SCAN, from cells of slightly less and more volume with the shape and atoms relaxed, at 0 K", "program": "dft", "known_error": "In our tests of r²SCAN on three strongly magnetic metals, the net moment's fall with pressure was within 12% of the measured one in two of them, but three times too small in YFe₂, and in 29 crystals whose d ln m/d ln V was 1 or more, another meta-GGA found no magnetic order in half, and typically differed by a factor of two in the rest."}, "notes": ["The remaining notes are on the crystal's structure and ground state.", "r²SCAN puts the magnetic metals Cr, Fe and Co too low in energy beside many of their compounds, so one that has been made can seem unstable, most of all where that element is among its competing phases.", "r²SCAN can give a metal moments that are too large, or that the real one lacks, and can choose the wrong order."], "values": {"log_moment_slope_with_log_volume": 4.79, "hydrostatic_bulk_modulus_GPa": 185}, "structure": {"cell": {"a": 5.908}, "sites": [["Ti", "8c", 0.25, 0.25, 0.25], ["Mn", "4a", 0, 0, 0], ["Co", "4b", 0.5, 0.5, 0.5]], "relaxed_in": "r²SCAN", "starting_structure": "a calculated one from the Open Quantum Materials Database"}, "ground_state": {"method": "r²SCAN", "program": "dft", "energy_above_hull_meV_per_atom": 19, "magnetic_order": "antiferromagnetic"}, "notes_on_the_results": {"notes": ["With 2% less and more volume (steps of 0.02 in ln V), and the shape and atoms relaxed, in the same magnetic order, the pressure changes by +3.87 and −3.54 GPa, which is a bulk modulus of 185 GPa.", "The integral of the spin density's size, which is 0.33 μB per atom, changes by −9.40% when squeezed and by +9.75% when stretched, so d ln m/d ln V is 4.79.", "The remaining notes are on the crystal's structure and ground state.", "The crystal lies 19 meV per atom above another structure of this formula, one from OQMD in space group P4/mmm."]}, "run_times": {"this_property": ["r²SCAN relaxation in a fixed cell, 5 runs (8 atoms, 864 k-points, spin-polarised, 1 step): 10 to 16 s each on 16 vCPUs (AMD EPYC), summing to 69 s."]}}